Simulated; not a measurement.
{"formula": "Si2(CN2)N2", "space_group": "Aea2", "property": "point defect", "of": {"defect": "Cr on C's site"}, "method": {"name": "r²SCAN supercell at one k-point, searched from several starting structures in PBEsol, corrected for its size, and set against HSE06's band edges, with the energies of the states that are stable or nearly so from a larger supercell of 168 atoms", "program": "VASP 6.6.1, with our DFT code for the band edges and the permittivity, and pydefect 0.10.1 for the correction", "known_error": "Twenty-nine levels of Ti to Cu, nearly all in tetrahedral semiconductors, were 0.2 eV from measured ones on average, but both in gaps of over 3.5 eV were 0.8 too high; formation energies were 0.5 eV off for Schottky and Frenkel pairs, nearly all in halides, and a like calculation of neutral oxygen vacancies was 0.8 eV off; those tests had no larger supercell. This method failed a later check on 3d metals on a host atom's site, though it would have passed without the cases in Ge. It missed 8 of 35 measured levels, and we allowed at most a fifth. With each missed one put at a band edge, it was off by 19% of the gap on average, and a guess of mid-gap by 23%. That leaves out 10 more, which it hadn't been run for. Of the 19 in hosts other than Ge it missed 1, and was off by 10%, against that guess's 24%."}, "notes": ["Charges from +2 to −4 were calculated, in a supercell of 84 atoms whose images lie 10.9 Å apart. There, at one mean-value k-point, away from Γ, VASP relaxed 45 defect structures with PBEsol, and then, with r²SCAN, the best at each charge that the defect held. A relaxation stops, often at its first step in the second functional, once it is predicted to gain under 4 meV more in the first or 8 meV in the second, and that gain is counted. One that runs out of steps may have up to 50 meV left. The size correction (after Kumagai and Oba) uses a static permittivity of 4.9 to 8.8 by axis.", "The remaining notes are on the crystal's structure and ground state.", "The gap in r²SCAN is typically 20 to 30% too narrow, by our tests."], "caution": "Some of these results are doubtful; see the notes after them.", "structure": {"cell": {"a": 5.469, "b": 13.925, "c": 4.85}, "sites": [["Si", "8b", 0.0971, 0.2023, 0], ["C", "4a", 0, 0, 0.0489], ["N", "8b", 0.0286, 0.0856, 0.0551], ["N", "8b", 0.1257, 0.2281, 0.6543]], "relaxed_in": "r²SCAN", "starting_structure": "a calculated one from the Materials Project"}, "values": {"host_band_gap_eV": 5.77, "stable_charges": [2, 1, 0, -1, -2, -3], "transition_levels": [{"charges": "+2/+1", "above_valence_band_eV": 0.57, "below_conduction_band_eV": 5.2}, {"charges": "+1/0", "above_valence_band_eV": 1.99, "below_conduction_band_eV": 3.78}, {"charges": "0/-1", "above_valence_band_eV": 3.66, "below_conduction_band_eV": 2.11}, {"charges": "-1/-2", "above_valence_band_eV": 4.21, "below_conduction_band_eV": 1.57}, {"charges": "-2/-3", "above_valence_band_eV": 5.18, "below_conduction_band_eV": 0.59}], "formation_energy_with_fermi_level_at_valence_band_top_eV": {"+2": 1.47, "+1": 2.04, "0": 4.03, "-1": 7.7, "-2": 11.9, "-3": 17.08, "-4": 23.09}, "formation_energy_with_fermi_level_in_mid_gap_eV": 4.03, "growth_for_these_energies": {"chemical_potentials_from_elements_at_0_K_eV": {"Cr": -1.73, "C": 0.0}, "in_equilibrium_with": ["the phases into which the crystal would decompose, in its place", "elemental C", "solid CrN from the Materials Project"]}, "unpaired_electrons": {"+2": 0, "+1": 1, "0": 2, "-1": null, "-2": 2, "-3": 1}, "capture_of_a_carrier": {"charge_before": -1, "captures": "hole", "zero_phonon_line_eV": 3.66, "relaxation_energy_eV": 1.86, "mean_phonon_energy_meV": 68, "huang_rhys_factor": null, "classical_barrier_to_nonradiative_capture_eV": 0.44, "emission_peak_if_radiative_eV": 1.8, "emission_width_at_300_K_eV": 0.9}}, "ground_state": {"method": "r²SCAN", "program": "our DFT code", "energy_above_hull_meV_per_atom": 85, "magnetic_order": "none"}, "notes_on_the_results": {"notes": ["Aligned by the mean electrostatic potential, HSE06's valence-band top lies 0.60 eV below r²SCAN's, and its conduction-band bottom 0.24 eV above r²SCAN's, whose gap is 4.93 eV with the supercell's settings. Unless it is said below, a deep level stays put while those edges move, so its depth changes by that edge's shift.", "With r²SCAN, VASP also relaxed the states that are stable or nearly so in a larger supercell, of 168 atoms whose images lie 13.9 Å apart, and corrected them likewise. That changed their energies by −0.25 eV at +2, −0.20 eV at +1, −0.04 eV at 0, −0.03 eV at −1, +0.01 eV at −2, +0.01 eV at −3 and −0.05 eV at −4. The results include those changes, while the structures, the relaxation that follows a capture and any other state's energy are the first cell's. Counting from the valence-band top, the first cell alone gave (+2/+1) at 0.53 eV; (+1/0) at 1.84 eV; (0/−1) at 3.65 eV; (−1/−2) at 4.16 eV; (−2/−3) at 5.18 eV. A still larger cell might move (+1/0) by up to as much again, either way.", "At a charge of +2, it has 2 N at 1.60 to 1.64 Å, where C had 2 N at 1.20 Å, and lies 1.2 Å off the site, and 2 N atoms have moved 0.8 to 1.0 Å towards the defect's site. At a charge of +1, with one unpaired electron and 80% of the atoms' spin on one Cr, it has 2 N at 1.62 to 1.67 Å, where C had 2 N at 1.20 Å, and lies 1.0 Å off the site, and 2 N atoms have moved 0.7 to 0.9 Å towards the defect's site. At a charge of 0, with two unpaired electrons and 84% of the atoms' spin on one Cr, it has 2 N at 1.66 Å, where C had 2 N at 1.20 Å, and lies 0.9 Å off the site. At a charge of −1, with one unpaired electron and 80% of the atoms' spin on one Cr, it has 2 N at 1.65 to 1.68 Å and 1 C at 1.99 Å, where C had 2 N at 1.20 Å, and lies 1.2 Å off the site. At a charge of −2, with two unpaired electrons and 84% of the atoms' spin on one Cr, it has 2 N at 1.70 to 1.73 Å and 1 C at 1.99 Å, where C had 2 N at 1.20 Å, and lies 1.2 Å off the site.", "By these energies the crystal can't form from N₂ at 1000 K and 1 bar (−1.03 eV for N), so, of the growths that its competing phases allow, the one that needs the least of that gas is taken, whether or not it is the best. These energies put the crystal 82 meV per atom above its competing phases of other formulas, so it is taken as level with them, which narrows the chemical potentials' range or fixes them.", "At a charge of −1 the defect can capture a hole from the valence-band top, which frees 3.66 eV. The atoms then move, by 11.6 amu^½ Å in mass-weighted distance, and give 1.86 eV to phonons, so the emission peaks at 1.80 eV. Of that relaxation, 0.25 eV is the correction for the cell's size, mostly for the ions' polarisation beyond it. The motion and its forces are only those within the cell. By the forces that set off that motion, the phonons' mean energy is 68 meV, and so the Huang–Rhys factor is 28. That makes the band 0.84 eV wide at half its height in the cold, and 0.90 eV at 300 K. The two states' parabolas cross 0.44 eV up, which is the classical barrier to capture without light. Any error in HSE06's gap passes into these energies. Stiff modes rule the phonons' mean energy, and far softer ones the atoms' motion, so that Huang–Rhys factor can't be trusted. This isn't the light of a transition within Cr's own d or f shells, which wasn't calculated. The hole is taken from its band's edge, though by this method it first traps itself in this crystal, by 0.30 eV, which would lower the zero-phonon line by as much. In our tests in GaN, this method's emission peaks were 0.15 to 0.9 eV too low.", "At a charge of +2 at least one starting structure didn't settle, or rearranged the whole cell, and is left out. Where Cr has a partly filled d or f shell, its levels are less sure, since r²SCAN misplaces such a shell. The spin isn't settled, since in the first supercell, with three unpaired electrons the charge of −1 lies only about 0.06 eV higher than with one.", "With the Fermi level less than 0.08 eV below the conduction-band bottom its energy is below zero, so it would form until it had pushed the Fermi level back. No growth is in equilibrium with so unstable a crystal. Its own atoms' chemical potentials are on average 0.08 eV higher than those that are used, and one element's may be many times that, which would shift the formation energies, but not the levels. The supercell's shape and volume were held, and the strain around this Cr reaches its images, so the formation energies may be too high or too low.", "The size correction reaches 4.1 eV in the first supercell, so the energy at a charge of −3 and −4 is less sure. The level (+2/+1) lies inside r²SCAN's own valence band, and would leave the gap if it moved with that edge to HSE06's. By this method, the last electron at a charge of −3 is bound hardly more deeply, if at all, than one that traps itself in the perfect crystal, which gains 1.38 eV with its self-interaction avoided. So it may belong or pass to the host, and that charge may not be stable. Its structure at a charge of −3 isn't described here, and may differ by bonds that are broken or made. Only the nearest neighbours are listed, so longer bonds may be left out. HSE06 often makes so wide a gap too narrow, by a few tenths of an eV or, in the widest, by over 2 eV, so levels may lie further from one edge or both than is given, and one just inside the true gap may be missed. The edges' error also passes into the formation energies of charged states, and of those with a shallow or localised carrier.", "The functionals r²SCAN and HSE06 agree that this defect can turn positive (a donor level) or negative (an acceptor level), but not on its charges: in r²SCAN it is stable at a charge of +2, +1, 0, −1, −2 and −3; in HSE06 at +2, +1, 0, −1, −2, −3 and −4. A level counts here however deep it is, and needn't dope the crystal. The defect has no settled list of charges in DD-RSH-CAM. Of the levels that can be compared, (+2/+1) differs most: r²SCAN and HSE06 put it 10% and 2% of the way up their gaps, and differ by 8% of the gap. Levels that aren't settled in DD-RSH-CAM are left out of this comparison, and the functionals may differ more on those. These results aren't independent: each hybrid starts from r²SCAN's structures and spins and tries no other charge, and r²SCAN takes HSE06's band edges.", "Across a series of dopants on C's site in this crystal, r²SCAN, HSE06 and DD-RSH-CAM only partly agree on the trend of the levels that all three give as values. Among 9 dopants, 21 pairs of those levels have the same charges and lie at least 5% of the gap apart in some functional, and all three put 16 of these pairs in the same order. That leaves out any level that one of them doesn't settle, on which they may agree less. On whether a dopant can turn positive, negative, both or neither anywhere in the gap, they agree for 4 of the 6 whose stable charges all three give."]}, "run_times": {"this_property": ["Our DFT code, r²SCAN single point (14 atoms, 75 k-points): 8 s on 4 vCPUs (AMD EPYC).", "Our DFT code, HSE06 single point with band energies (14 atoms, 36 k-points, bands at 5 k-points): 26 s on 16 vCPUs (AMD EPYC).", "Our DFT code, r²SCAN single point with band energies (14 atoms, 144 k-points, bands at 4 k-points): 12 s on 4 vCPUs (AMD EPYC).", "Our DFT code, r²SCAN DFPT Γ-point phonons, permittivity and Born charges with their ground state (14 atoms, 75 k-points, further k-points of its own for the field's response): 12 s on 16 vCPUs (AMD EPYC).", "pydefect, finite-size charge corrections, 53 runs: 2 to 4 s each on 4 vCPUs, summing to 2.1 min.", "Its runs, timed or not, include those on the perfect crystal, and any on an element, but not those behind its hull of competing phases."]}}